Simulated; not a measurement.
{"formula": "Zr2Ni2AlSb", "space_group": "I-42d", "property": "phonon spectrum", "method": {"name": "harmonic phonons by finite displacements in r²SCAN", "program": "The DFT code for the forces and phonopy 4.13 for the interpolation, with our own scripts for the force constants and sums", "known_error": "In our tests of r²SCAN on insulators without moments, the highest optical frequency at Γ, without any longitudinal shift, was typically 1.3% from the measured one (91 crystals) and the entropy at 298 K 1.2% (62), with nine in ten within about 6 and 4%, but one soft polar mode was 30% too low."}, "notes": ["The force constants are from frozen waves at 4 distinct wavevectors, on a superlattice that is at least 12 Å across.", "The LO–TO splitting is from Born charges and ε∞ found by perturbation theory with r²SCAN.", "The sums over the modes are given whether or not the crystal survives to each temperature, and leave out anharmonicity and thermal expansion.", "An instability between the calculated wavevectors could be missed, as could a weak one to a uniform strain.", "The Debye temperature is that of a Debye spectrum with the same mean frequency, and can lie far from the usual one, which rests on the sound waves.", "The dispersion's lines are in the reciprocal axes of the conventional cell, and run from Γ up to the wave that doubles the primitive cell. A point with * is interpolated, which is least sure for the lowest branches, and can make a real mode imaginary. At ζ = 0 the longitudinal modes have their shift for that direction.", "Wavevectors q are in the reciprocal axes of the conventional cell.", "The values leave out spin–orbit coupling.", "The remaining notes are on the crystal's structure and ground state.", "In an intermetallic compound, boride, carbide or silicide of a transition metal, the gap in r²SCAN can be too wide as well as too narrow."], "structure": {"cell": {"a": 6.022, "c": 12.049}, "sites": [["Zr", "8c", 0, 0, 0.244], ["Ni", "8d", 0.2454, 0.25, 0.125], ["Al", "4a", 0, 0, 0], ["Sb", "4b", 0, 0, 0.5]], "relaxed_in": "r²SCAN", "starting_structure": "a calculated one from the Open Quantum Materials Database"}, "values": {"has_imaginary_modes": false, "highest_frequency_cm-1": 328, "optical_frequencies_at_gamma_cm-1": [105, 108, 108, 120, 120, 135, 135, 163, 176, 176, 180, 180, 186, 187, 187, 205, 209, 216, 223, 225, 225, 230, 236, 236, 238, 246, 246, 298, 298, 306, 306, 311, 328], "frequencies_at_zone_boundary_cm-1": {"q = (0, 0, 1)": [81, 81, 82, 82, 113, 113, 124, 124, 131, 131, 149, 149, 164, 164, 174, 174, 203, 203, 208, 208, 211, 211, 227, 227, 240, 240, 244, 244, 254, 254, 295, 295, 308, 308, 320, 320], "q = (1/2, 0, 1/2)": [87, 91, 100, 104, 113, 123, 130, 142, 145, 152, 157, 160, 166, 168, 188, 192, 198, 199, 205, 205, 212, 214, 221, 224, 228, 230, 238, 243, 246, 250, 284, 294, 298, 307, 315, 323], "q = (1/2, 1/2, 0)": [104, 104, 126, 126, 130, 130, 136, 136, 160, 160, 168, 168, 176, 176, 182, 182, 204, 204, 212, 212, 213, 213, 222, 222, 227, 227, 231, 231, 239, 239, 287, 287, 287, 287, 321, 321]}, "dispersion_cm-1": {"(ζ, 0, 0)": {"ζ = 0": [0, 0, 0, 105, 108, 108, 120, 120, 135, 135, 163, 176, 177, 180, 180, 186, 187, 187, 205, 209, 216, 223, 225, 228, 230, 236, 238, 244, 246, 261, 298, 299, 306, 309, 311, 328], "ζ = 1/2*": [82, 83, 100, 111, 113, 122, 128, 134, 149, 156, 156, 168, 169, 176, 185, 186, 193, 200, 206, 208, 209, 214, 224, 224, 226, 227, 237, 244, 249, 249, 284, 294, 298, 308, 315, 323], "ζ = 1": [81, 81, 82, 82, 113, 113, 124, 124, 131, 131, 149, 149, 164, 164, 174, 174, 203, 203, 208, 208, 211, 211, 227, 227, 240, 240, 244, 244, 254, 254, 295, 295, 308, 308, 320, 320]}, "(ζ, ζ, 0)": {"ζ = 0": [0, 0, 0, 105, 108, 108, 120, 120, 135, 135, 163, 176, 177, 180, 180, 186, 187, 187, 205, 209, 216, 223, 225, 228, 230, 236, 238, 244, 246, 261, 298, 299, 306, 309, 311, 328], "ζ = 1/4*": [62, 69, 107, 109, 126, 129, 131, 133, 143, 148, 152, 161, 169, 179, 180, 191, 201, 203, 205, 206, 214, 218, 221, 224, 227, 229, 237, 240, 241, 254, 292, 292, 300, 300, 315, 326], "ζ = 1/2": [104, 104, 126, 126, 130, 130, 136, 136, 160, 160, 168, 168, 176, 176, 182, 182, 204, 204, 212, 212, 213, 213, 222, 222, 227, 227, 231, 231, 239, 239, 287, 287, 287, 287, 321, 321]}, "(0, 0, ζ)": {"ζ = 0": [0, 0, 0, 105, 108, 108, 120, 120, 135, 135, 164, 176, 176, 180, 180, 186, 187, 187, 205, 209, 221, 223, 225, 225, 230, 236, 236, 246, 246, 262, 298, 298, 306, 306, 312, 328], "ζ = 1/2*": [44, 44, 81, 103, 103, 119, 119, 122, 130, 130, 145, 156, 175, 175, 175, 183, 196, 196, 201, 212, 220, 220, 223, 224, 238, 238, 242, 245, 245, 260, 296, 296, 307, 307, 314, 326], "ζ = 1": [81, 81, 82, 82, 113, 113, 124, 124, 131, 131, 149, 149, 164, 164, 174, 174, 203, 203, 208, 208, 211, 211, 227, 227, 240, 240, 244, 244, 254, 254, 295, 295, 308, 308, 320, 320]}}, "density_of_states": {"bin_width_cm-1": 20, "percent_of_modes": [0, 0, 1, 1, 3, 8, 10, 7, 8, 10, 13, 15, 7, 0, 8, 6, 3]}, "mean_frequency_cm-1": 198, "mean_frequency_by_element_cm-1": {"Zr": 178, "Ni": 200, "Al": 283, "Sb": 152}, "debye_temperature_of_the_mean_frequency_K": 381, "widest_gap_cm-1": 22, "branch_groups": [{"branches": 30, "range_cm-1": [0, 262], "kinetic_energy_percent": {"Ni": 39, "Zr": 38, "Sb": 20}}, {"branches": 6, "range_cm-1": [284, 328], "kinetic_energy_percent": {"Al": 86, "Zr": 11}}], "zero_point_energy_meV_per_atom": 36.9, "vibrational_free_energy_meV_per_atom": {"50 K": 37, "100 K": 34, "200 K": 20, "298 K": -5, "600 K": -123, "1000 K": -340}, "vibrational_entropy_J_per_K_mol_atoms": {"50 K": 1.6, "100 K": 7.7, "200 K": 19.8, "298 K": 28.6, "600 K": 45.3, "1000 K": 57.9}, "isochoric_heat_capacity_J_per_K_mol_atoms": {"50 K": 4.5, "100 K": 13.5, "200 K": 20.9, "298 K": 23.0, "600 K": 24.4, "1000 K": 24.8}, "isochoric_specific_heat_at_298_K_J_per_g_K": 0.307, "mean_on_site_force_constant_N_per_m": {"Zr": 188, "Ni": 145, "Al": 132, "Sb": 184}, "rms_displacement_along_one_axis_at_298_K_Å": {"Zr": 0.063, "Ni": 0.067, "Al": 0.073, "Sb": 0.063}, "rms_displacement_along_one_axis_at_0_K_Å": {"Zr": 0.034, "Ni": 0.04, "Al": 0.049, "Sb": 0.032}, "rms_displacement_by_axis_at_298_K_Å": {"Zr": {"c": 0.063, "perpendicular to c": 0.064}, "Ni": {"c": 0.068, "perpendicular to c": 0.067}, "Al": {"c": 0.071, "perpendicular to c": 0.074}, "Sb": {"c": 0.065, "perpendicular to c": 0.062}}}, "ground_state": {"method": "r²SCAN", "program": "dft", "energy_above_hull_meV_per_atom": 0, "magnetic_order": "none"}, "notes_on_the_results": {"notes": ["The optical frequencies at Γ are without the shift of the longitudinal modes, which takes none above the highest.", "The zone's boundary is listed only where a wave doubles the cell. The softest mode there has 44% of its kinetic energy on Sb, 35% on Zr and 19% on Ni, and moves the atoms mostly perpendicular to c. Sb moves furthest."]}, "run_times": {"this_property": ["r²SCAN single point (12 atoms, 256 k-points): 23 s on 4 vCPUs (AMD EPYC).", "r²SCAN single point, 45 runs: from 23 s (12 atoms, 256 k-points) to 69 s (24 atoms, 128 k-points) on 16 vCPUs (AMD EPYC), summing to 36 min.", "r²SCAN DFPT permittivity and Born charges with their ground state (12 atoms, 200 k-points, further k-points of its own for the field's response): 68 s on 16 vCPUs (AMD EPYC).", "phonopy, phonon spectrum and thermal properties from given force constants (12 atoms): 3 s on 4 vCPUs (AMD EPYC).", "phonopy, phonon density of states from given force constants (12 atoms): 2 s on 4 vCPUs (AMD EPYC).", "phonopy, phonon dispersion from given force constants (12 atoms): 1 s on 4 vCPUs (AMD EPYC).", "Together these used 9.9 vCPU-hours."]}}